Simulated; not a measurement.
{"material": "amorphous Hf₀.₉Si₀.₁O₂ on GaN", "family": "amorphous insulators on GaN and silicon carbide", "design": {"channel": "GaN", "host": "Hf", "guest": "Si", "share": 0.1, "nitrogen": 0}, "what": "one cell of amorphous Hf₀.₉Si₀.₁O₂", "formula": "Hf30O66Si3", "method": "Quenched from the melt with the learned potential PET-MAD, which also gave the vibrations, and relaxed with its cell in r²SCAN (our DFT code). The gap with vibrations is from one snapshot, so its difference from the gap at rest is noisy. A gap is at Γ. It passes over one filled level for every 20 anions, and up to as many empty ones that are spread over fewer than ten atoms. The optical permittivity is from r²SCAN in VASP.", "check_against_measurements": {"summary": "Barriers for holes were compared with 18 photoemission values from three groups, mostly of simple oxides on GaN. A change of insulator within one group's values was 0.63 eV off, against 1.03 eV for predicting no change, but among the metal oxides alone it was hardly better than predicting no change. Barriers for electrons failed the same check (1.6 eV off, no better than no change), and oxynitrides, the interface's own dipole and the other properties are unchecked.", "properties": {"barrier for holes": {"bar": "missed, with an error in a change of 0.63 eV, where 0.5 was allowed and predicting no change gives 1.03", "least_change_taken_as_resolved": "0.65 eV"}}, "failed": {"barrier for electrons": "an error in a change of 1.63 eV, against a bar of 0.50 and 1.60 for predicting no change"}}, "known_limit": "Against 12 measured cases on GaN and SiC, ten of this method's conduction edges were within about 0.8 eV, as often high as low. MgO's was about 3 eV too low, and that of an oxide of Al and Ti 1.5 eV too high. So a change in the barrier for electrons between insulators was no better than predicting none.", "caveats": ["By our own rule, a cell is partly crystallised if its cations' strongest Bragg peak is over half a perfect crystal's. Glassy ones have 0.15 to 0.4 of it, and some lie between.", "The hybrid's gaps of these glasses can miss those of real films by about 2 eV either way. Silica's is 9.9 eV against a measured 8.9 (Afanas'ev and Stesmans, 2000), and MgO's barriers on GaN are 2.3 eV for holes and 0.1 for electrons, against a measured 1.2 and 2.8 (Supardan and colleagues, 2019)."], "quench_ps": 13.8, "partly_crystallised": false, "density_g_cm3": 8.449, "optical_permittivity_zz": 3.996, "gap_ev": {"r2scan": 4.691, "hse06": 5.808, "dielectric_dependent_pbe0": 6.571, "dielectric_dependent_pbe0_with_vibrations": 6.356}, "cations": {"Hf": {"anions_around": 6.5, "median_bond_angstrom": 2.111}, "Si": {"anions_around": 4.0, "median_bond_angstrom": 1.632}}, "largest_force_left_ev_angstrom": 0.061, "structure_from_learned_potential": {"lattice_angstrom": [[10.867, 0.0, 0.0], [0.0, 10.867, 0.0], [0.0, 0.0, 10.867]], "sites_fractional": [["O", 0.6539, 0.422, 0.6425], ["O", 0.8024, 0.8141, 0.2938], ["O", 0.7592, 0.7413, 0.0734], ["Hf", 0.0237, 0.7367, 0.7171], ["Hf", 0.8497, 0.8988, 0.1414], ["O", 0.1709, 0.0526, 0.2724], ["Hf", 0.7394, 0.0209, 0.6612], ["Hf", 0.8235, 0.1907, 0.2907], ["O", 0.453, 0.7129, 0.9001], ["O", 0.3301, 0.9355, 0.5186], ["Hf", 0.1277, 0.8153, 0.9863], ["O", 0.1378, 0.0702, 0.5017], ["O", 0.2368, 0.3962, 0.8966], ["Hf", 0.3438, 0.0274, 0.9827], ["O", 0.4429, 0.3287, 0.808], ["O", 0.1312, 0.0134, 0.0012], ["O", 0.7347, 0.9543, 0.0008], ["Si", 0.3402, 0.7579, 0.8216], ["O", 0.5065, 0.951, 0.0782], ["O", 0.9203, 0.0652, 0.1456], ["Hf", 0.3542, 0.4371, 0.3654], ["Hf", 0.3298, 0.1091, 0.4207], ["O", 0.275, 0.1146, 0.821], ["O", 0.424, 0.998, 0.2995], ["O", 0.156, 0.6886, 0.5828], ["O", 0.4132, 0.3922, 0.1854], ["O", 0.0449, 0.8912, 0.8262], ["O", 0.5558, 0.5399, 0.3073], ["Hf", 0.6734, 0.6793, 0.2492], ["O", 0.7348, 0.6371, 0.4292], ["Hf", 0.5989, 0.9739, 0.4035], ["O", 0.1517, 0.6328, 0.083], ["Hf", 0.6083, 0.4044, 0.1887], ["O", 0.7586, 0.9254, 0.5005], ["Hf", 0.6307, 0.3319, 0.8154], ["Hf", 0.284, 0.2912, 0.7115], ["Hf", 0.4032, 0.9902, 0.6917], ["O", 0.6031, 0.6861, 0.6404], ["O", 0.2839, 0.8941, 0.8533], ["Hf", 0.3076, 0.7513, 0.5084], ["O", 0.5596, 0.9788, 0.5951], ["O", 0.5248, 0.1472, 0.4289], ["Hf", 0.6293, 0.2706, 0.5197], ["Hf", 0.824, 0.589, 0.9787], ["Hf", 0.5891, 0.5566, 0.5136], ["Hf", 0.9852, 0.1822, 0.5564], ["O", 0.9565, 0.09, 0.3807], ["O", 0.0109, 0.8114, 0.1307], ["O", 0.7925, 0.1735, 0.5013], ["O", 0.7777, 0.4266, 0.8916], ["O", 0.2484, 0.4159, 0.5802], ["O", 0.5015, 0.9689, 0.852], ["O", 0.9735, 0.6816, 0.9061], ["O", 0.8467, 0.6808, 0.6575], ["O", 0.9897, 0.6305, 0.4004], ["O", 0.6985, 0.6643, 0.8609], ["Hf", 0.597, 0.8166, 0.9613], ["Hf", 0.1105, 0.5288, 0.9108], ["O", 0.9769, 0.8569, 0.5925], ["O", 0.3623, 0.1599, 0.606], ["Hf", 0.8655, 0.3009, 0.0076], ["O", 0.9142, 0.0883, 0.7083], ["O", 0.0077, 0.2034, 0.9479], ["O", 0.7284, 0.1956, 0.9145], ["O", 0.2816, 0.2732, 0.3657], ["O", 0.4915, 0.3881, 0.4794], ["O", 0.7223, 0.8678, 0.7637], ["O", 0.2743, 0.7627, 0.3171], ["O", 0.9692, 0.4608, 0.0072], ["O", 0.283, 0.8662, 0.0836], ["O", 0.7239, 0.2528, 0.1333], ["O", 0.7003, 0.3267, 0.346], ["O", 0.6431, 0.1848, 0.6915], ["O", 0.0545, 0.5324, 0.726], ["O", 0.7439, 0.5234, 0.1451], ["O", 0.6994, 0.0461, 0.2484], ["O", 0.5624, 0.3955, 0.0018], ["Hf", 0.3837, 0.3316, 0.0036], ["Hf", 0.0743, 0.081, 0.8251], ["O", 0.0453, 0.8588, 0.3646], ["O", 0.2623, 0.1972, 0.0697], ["O", 0.1933, 0.5347, 0.3589], ["O", 0.3788, 0.7845, 0.6813], ["Hf", 0.0918, 0.1518, 0.1286], ["O", 0.5514, 0.8035, 0.3476], ["Hf", 0.1119, 0.6874, 0.2662], ["Hf", 0.6389, 0.0994, 0.0534], ["Si", 0.0784, 0.0021, 0.3795], ["Hf", 0.8771, 0.7713, 0.465], ["O", 0.5364, 0.7244, 0.1228], ["O", 0.9597, 0.2821, 0.1854], ["O", 0.4113, 0.6065, 0.4843], ["O", 0.9905, 0.3546, 0.5059], ["Hf", 0.4149, 0.838, 0.2106], ["O", 0.2093, 0.6849, 0.8459], ["O", 0.4768, 0.1692, 0.002], ["Si", 0.7178, 0.7225, 0.7231], ["Hf", 0.0937, 0.5027, 0.5329], ["O", 0.107, 0.2224, 0.7]]}, "structure_after_r2scan": {"lattice_angstrom": [[10.852, -0.023, 0.064], [-0.023, 11.027, 0.046], [0.064, 0.046, 10.667]], "sites_fractional": [["O", 0.6519, 0.4174, 0.6425], ["O", 0.7946, 0.8177, 0.295], ["O", 0.7649, 0.7431, 0.0701], ["Hf", 0.0271, 0.7394, 0.7158], ["Hf", 0.8511, 0.8995, 0.1411], ["O", 0.1713, 0.0497, 0.2758], ["Hf", 0.7351, 0.0187, 0.6672], ["Hf", 0.8228, 0.1899, 0.294], ["O", 0.4567, 0.7228, 0.9001], ["O", 0.3326, 0.9378, 0.5144], ["Hf", 0.1294, 0.818, 0.986], ["O", 0.1352, 0.0667, 0.5088], ["O", 0.2373, 0.3987, 0.899], ["Hf", 0.347, 0.0297, 0.9827], ["O", 0.4421, 0.3254, 0.8067], ["O", 0.1325, 0.0138, 0.002], ["O", 0.7389, 0.958, 0.9984], ["Si", 0.3438, 0.7632, 0.8195], ["O", 0.5106, 0.9493, 0.0743], ["O", 0.9207, 0.0648, 0.1461], ["Hf", 0.3459, 0.4324, 0.3721], ["Hf", 0.3283, 0.1074, 0.4139], ["O", 0.2756, 0.1152, 0.8189], ["O", 0.4246, 0.9983, 0.2918], ["O", 0.1608, 0.6929, 0.5786], ["O", 0.413, 0.3905, 0.1881], ["O", 0.048, 0.8915, 0.8259], ["O", 0.5563, 0.5401, 0.3073], ["Hf", 0.6726, 0.6788, 0.2472], ["O", 0.7331, 0.6371, 0.4289], ["Hf", 0.5956, 0.9714, 0.4042], ["O", 0.152, 0.6355, 0.0837], ["Hf", 0.608, 0.4038, 0.1917], ["O", 0.757, 0.9256, 0.5049], ["Hf", 0.6321, 0.3305, 0.8176], ["Hf", 0.2838, 0.2917, 0.7084], ["Hf", 0.3984, 0.9953, 0.6904], ["O", 0.6012, 0.679, 0.6395], ["O", 0.2871, 0.8983, 0.8478], ["Hf", 0.3159, 0.7514, 0.5069], ["O", 0.5596, 0.9829, 0.5953], ["O", 0.5242, 0.1446, 0.4226], ["Hf", 0.6237, 0.2659, 0.5204], ["Hf", 0.8253, 0.5872, 0.9773], ["Hf", 0.5875, 0.5505, 0.5123], ["Hf", 0.9835, 0.1835, 0.558], ["O", 0.9566, 0.0892, 0.3834], ["O", 0.0114, 0.8129, 0.1314], ["O", 0.7905, 0.1732, 0.5017], ["O", 0.781, 0.425, 0.8896], ["O", 0.2457, 0.4142, 0.5724], ["O", 0.504, 0.9786, 0.8477], ["O", 0.9759, 0.6813, 0.9058], ["O", 0.8463, 0.6827, 0.6575], ["O", 0.9867, 0.632, 0.4047], ["O", 0.6967, 0.6558, 0.8618], ["Hf", 0.6034, 0.8213, 0.9561], ["Hf", 0.1145, 0.5324, 0.9137], ["O", 0.9747, 0.8572, 0.5933], ["O", 0.3616, 0.1633, 0.6009], ["Hf", 0.8689, 0.3015, 0.0076], ["O", 0.9126, 0.0857, 0.7106], ["O", 0.0105, 0.2034, 0.9482], ["O", 0.7335, 0.1963, 0.9153], ["O", 0.2748, 0.2699, 0.3627], ["O", 0.4883, 0.3835, 0.4792], ["O", 0.7119, 0.8593, 0.7677], ["O", 0.2737, 0.7623, 0.3157], ["O", 0.9711, 0.4615, 0.0074], ["O", 0.2853, 0.8673, 0.0805], ["O", 0.7245, 0.2536, 0.1358], ["O", 0.7011, 0.3286, 0.3498], ["O", 0.6418, 0.1827, 0.6946], ["O", 0.0573, 0.5362, 0.725], ["O", 0.742, 0.5248, 0.1444], ["O", 0.7, 0.046, 0.249], ["O", 0.5637, 0.3933, 0.001], ["Hf", 0.3842, 0.3297, 0.005], ["Hf", 0.0744, 0.0806, 0.8247], ["O", 0.04, 0.8598, 0.364], ["O", 0.2639, 0.1945, 0.0695], ["O", 0.1895, 0.5345, 0.3555], ["O", 0.3865, 0.7889, 0.6779], ["Hf", 0.0919, 0.1504, 0.1304], ["O", 0.5439, 0.8021, 0.3535], ["Hf", 0.1116, 0.6881, 0.2682], ["Hf", 0.6415, 0.0996, 0.0555], ["Si", 0.0762, 0.9997, 0.3853], ["Hf", 0.8722, 0.7724, 0.4663], ["O", 0.5396, 0.7269, 0.1223], ["O", 0.9612, 0.2797, 0.1879], ["O", 0.4089, 0.6006, 0.4879], ["O", 0.9897, 0.3549, 0.5076], ["Hf", 0.4162, 0.8376, 0.2085], ["O", 0.2136, 0.6895, 0.8453], ["O", 0.48, 0.1698, 0.0064], ["Si", 0.7144, 0.7161, 0.723], ["Hf", 0.0883, 0.5043, 0.5319], ["O", 0.1068, 0.2232, 0.7004]]}, "run_times": ["r²SCAN and HSE06 on the channel's crystal in our DFT code (4 atoms): 11 s on 16 vCPUs (Intel Xeon).", "melt, quench and vibrations of the glass with PET-MAD, 6 runs (99 atoms): 1,576 to 2,757 s each on 4 vCPUs (AMD EPYC).", "r²SCAN relaxation of the glass in our DFT code, 6 runs (99 atoms): 158 to 299 s each on 16 vCPUs (AMD EPYC, Intel Xeon).", "levels of the glass in our DFT code, once with HSE06 and twice with dielectric-dependent PBE0, 6 runs (99 atoms): 419 to 753 s each on 16 vCPUs (AMD EPYC, Intel Xeon).", "melt and quench of the insulator on the channel with PET-MAD, 10 runs (285 atoms): 712 to 1,735 s each on 16 vCPUs (AMD EPYC, Intel Xeon).", "r²SCAN relaxation of the stack in our DFT code, 10 runs (375 atoms): 466 to 1,391 s each on 16 vCPUs (AMD EPYC, Intel Xeon)."]}